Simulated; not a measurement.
{"formula": "Zn2Ti3O8", "space_group": "P6_3mc", "property": "effective masses", "method": {"name": "r²SCAN without spin–orbit coupling or phonons, as the bare bands' conductivity masses, averaged over each edge's carriers at 300 K", "program": "The DFT code and BoltzTraP2 26.3.1", "known_error": "We have no test on bands as narrow as its holes', whose masses depend strongly on the functional, and whose real carriers often hop as small polarons, while in our tests the electrons' masses of 12 semiconductors were 8% off HSE06's."}, "notes": ["A carrier's mass is the harmonic mean over directions.", "The distance to the next band is the least at one k-point, among the states within 0.1 eV of the edge.", "Values are capped at 50 mₑ. A heavier mass is only rough, and the interpolation's noise can make it far too light.", "The remaining notes are on the crystal's structure and ground state.", "The gap in r²SCAN is typically 20 to 30% too narrow, by our tests."], "structure": {"cell": {"a": 5.916, "c": 9.337}, "sites": [["Zn", "2b", "1/3", "2/3", 0], ["Zn", "2b", "1/3", "2/3", 0.388], ["Ti", "6c", 0.1624, 0.8376, 0.6741], ["O", "2a", 0, 0, 0.0665], ["O", "2b", "1/3", "2/3", 0.7851], ["O", "6c", 0.1622, 0.8378, 0.2737], ["O", "6c", 0.4824, 0.5176, 0.5518]], "relaxed_in": "r²SCAN", "starting_structure": "a calculated one from the Materials Project"}, "values": {"electron_mass_mₑ": 2.8, "electron_masses_by_direction_mₑ": {"in the ab plane": 1.9, "along c": "over 50"}, "electron_density_of_states_mass_mₑ": 6.7, "effective_density_of_conduction_states_at_300_K_per_cm3": 4.4e+20, "conduction_bottom_at": "Γ", "distance_to_the_next_conduction_band_eV": 0.0, "hole_mass_mₑ": 4.7, "hole_masses_by_direction_mₑ": {"in the ab plane": 5.3, "along c": 3.8}, "hole_density_of_states_mass_mₑ": 15, "effective_density_of_valence_states_at_300_K_per_cm3": 1.5e+21, "valence_top_at": "M", "distance_to_the_next_valence_band_eV": 0.0}, "ground_state": {"method": "r²SCAN", "program": "dft", "energy_above_hull_meV_per_atom": 42, "magnetic_order": "none"}, "notes_on_the_results": {"notes": ["Electrons, whose edge lies at Γ: 1.88 mₑ in the ab plane and 74 along c, with a harmonic mean of 2.79. Their density-of-states mass, with all bands and valleys, is 6.73 mₑ. Two bands meet at the edge, to within 5 meV.", "The remaining notes are on the crystal's structure and ground state.", "The crystal lies 42 meV per atom above another structure of this formula, one from the Materials Project in space group P4_332."]}, "run_times": {"this_property": ["r²SCAN single point with band energies (26 atoms, 48 k-points, bands at 24 k-points): 24 s on 4 vCPUs (AMD EPYC).", "r²SCAN single point with band energies, 4 runs (26 atoms, 48 k-points): from 27 s (bands at 151 k-points) to 62 s (bands at 320 k-points) on 16 vCPUs, summing to 2.9 min.", "BoltzTraP2, band interpolation and Boltzmann transport (26 atoms, 12 bands, 322 irreducible k-points): 6 s on 4 vCPUs (Intel Xeon).", "Together these used 48 vCPU-minutes."]}}